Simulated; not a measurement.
{"formula": "RhRu2O6", "space_group": "P321", "property": "magnetic ground state among collinear orders", "method": {"name": "r²SCAN", "program": "dft", "known_error": "On oxides and halides that come out as metals without a U in our tests, it told rightly whether a magnet has a net moment or is an antiferromagnet in 25 of 44, and gave moments to 32 of 38 that have no magnetic order. Its competing phases and elements may have used any of our builds. Put on one zero, their energies agreed within 0.13 meV per atom in nine of ten, but about one magnetic run in fifty ended in another state."}, "notes": ["The moments are spins alone, and a site's is that within a sphere whose radius is about 0.4 of its atom's shortest bond. That holds only a third to three quarters of a 4d or 5d ion's spin.", "A label such as Rh1 counts that element's sites, in the structure's order.", "The polarisation is averaged over about 0.1 eV.", "Without a U, r²SCAN can turn an insulating oxide or halide with moments into a metal.", "r²SCAN can give a metal moments that are too large, or that the real one lacks, and can choose the wrong order."], "caution": "Some of these results are doubtful; see the notes after them.", "values": {"magnetic_order": "ferrimagnetic", "kind_of_order_is_decided_in_this_method": true, "net_moment_μB_per_formula_unit": 0.89, "magnetisation_T": 0.11, "site_moments_μB": {"Rh1": 0.13, "Rh2": 0.11, "Ru1": -0.71, "Ru2": 1.06, "O1": 0.06, "O2": -0.04, "O3": 0.1}, "spin_polarisation_at_fermi_level_percent": 0, "list_of_orders": [{"order": "the ground state's order (spins opposed in all of the Ru1–Ru2 pairs at 3.60 Å, none of the Ru2–Ru2 pairs at 4.73 Å and none of the Ru1–Ru1 pairs at 4.85 Å)", "energy_meV_per_magnetic_atom": -68}, {"order": "spins opposed in 2/3 of the Ru1–Ru2 pairs at 3.60 Å, 2/3 of the Ru2–Ru2 pairs at 4.73 Å and 2/3 of the Ru1–Ru1 pairs at 4.85 Å", "energy_meV_per_magnetic_atom": -54}, {"order": "spins opposed in 2/3 of the Ru1–Ru2 pairs at 3.60 Å, 2/3 of the Ru2–Ru2 pairs at 4.73 Å and none of the Ru1–Ru1 pairs at 4.85 Å", "energy_meV_per_magnetic_atom": -47}, {"order": "parallel spins", "energy_meV_per_magnetic_atom": 0}]}, "structure": {"cell": {"a": 8.611, "c": 4.333}, "sites": [["Rh", "1a", 0, 0, 0], ["Rh", "2d", "1/3", "2/3", 0.494], ["Ru", "3e", 0.3501, 0, 0], ["Ru", "3f", 0.6845, 0, 0.5], ["O", "6g", 0.1058, 0.226, 0.237], ["O", "6g", 0.1085, 0.5691, 0.2479], ["O", "6g", 0.2128, 0.4377, 0.7346]], "relaxed_in": "r²SCAN", "starting_structure": "a calculated one from the Alexandria database"}, "ground_state": {"method": "r²SCAN", "program": "dft", "energy_above_hull_meV_per_atom": 61}, "notes_on_the_results": {"notes": ["By their coarse meshes of k-points, the list's energies can be several meV off.", "Spins are opposed in all of the Ru1–Ru2 pairs at 3.60 Å and in none of the Ru1–Ru1 pairs at 4.33 Å.", "This is the lowest state found from 66 collinear starts. The list's distances and energies, per Ru, are from rougher runs with fewer k-points, on the structure relaxed from parallel spins. With the two compared states relaxed and with the full k-points, this state lies 75 meV per Ru below parallel spins. The list leaves out further states, from −45 up.", "The majority spin has a gap of 0.14 eV, with the Fermi level within 0.05 eV of its lower edge.", "The ground state leaves out spin–orbit coupling, which is strong on Ru, and can change or remove the moments, and with them the order and any gap."]}}